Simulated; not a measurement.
{"material": "amorphous SiO₂/largely crystalline HfO₂ with an oxide layer of 50% V and 50% W", "family": "dipole layers between amorphous silica and largely crystalline hafnia", "design": {"dopant": "V", "codopant": "W", "share": 50}, "added_cations_1e14_per_cm2": {"V": 3.63, "W": 3.63}, "method": "Learned potentials made this structure. NEP89 quenched the two films, and PET-MAD relaxed them, and then, with every mass set to 25 u, melted the middle of the stack at 5000 K, held it at 3200 K for 4.5 ps, cooled it to 1400 K in 9 ps and then to 100 K, and relaxed it. r²SCAN at 500 eV (PAW, Γ point, dipole correction) then relaxed it for up to 12 steps, towards 0.12 eV/Å. Atoms tagged 0 stayed where the potentials put them, and those tagged 2 moved as one body. The undoped stacks' and crystalline oxides' values were calculated beforehand in the DFT code, with the same PAW files. A threshold shift is the vacuum step of a blank, which is the same stack with a layer of HfO₂, less this stack's. Each film's order is measured by the strongest Bragg peak of its outermost 12 cations, which is 1 in a perfect crystal. With only that many atoms, even a glass has a sizeable peak by chance. They are mostly atoms that are held during the melt, so either film can be less ordered nearer the layer. A cell counts only if a chain of bonds to oxygen joins the silica to the hafnia. By our own rule, a bond is within 1.25 times the sum of two covalent radii, or 3.1 Å for Ag, Cd, Hg, Tl, Pb, Bi and Po. This test wasn't applied to the blank's cells, or to those of the check against measurements.", "check_against_measurements": "This method missed its check: for six elements, differences between mean shifts were 0.32 V off, where 0.25 was allowed and predicting no change gives 0.44. That supports a large change's direction, and not its size. The other quantities are unchecked. No measured shift was compared for V. No measured shift was compared for W.", "limits": "There is no silicon channel, gate metal or fixed charge, and the layer was put at the interface by hand. The potentials have no explicit long-range electrostatics. PET-MAD's energies favour large dipoles more than r²SCAN's do, so it probably exaggerates differences between layers. The slab's free faces can set its gap. The melt's height is fixed by an assumed volume for each oxide, which the added thickness mostly repeats.", "zero_of_the_shifts": "The blank only adds HfO₂ to HfO₂, which should shift nothing, yet its vacuum step lies 0.26 ± 0.05 V from that of the stack with no layer, for an unknown cause. So the zero of these shifts is unsure by about that much, and those from the blank were mostly more negative than the measured ones. This layer's mean shift is negative from the blank and positive from the stack with no layer, so the calculation doesn't show which way it moves a threshold.", "threshold_shift_of_all_cells_V": {"mean": -0.227, "standard_error": 0.069, "cells": 107, "mean_from_the_stack_with_no_layer": 0.031}, "r2SCAN": {"vacuum_step_hafnia_less_silica_eV": -1.315, "slab_gap_eV": 2.019, "highest_filled_state_shares": {"O": 0.95, "Si": 0.0, "Hf": 0.05, "V": 0.0, "W": 0.0}, "lowest_empty_state_shares": {"O": 0.26, "Si": 0.02, "Hf": 0.0, "V": 0.7, "W": 0.02}, "threshold_shift_V": 0.17, "largest_force_left_eV_per_angstrom": 0.674, "dopants": {"V": {"effective_coordination_number": 3.95, "oxygen_bond_angstrom": 1.72, "share_of_its_oxygens_on_Si": 0.36, "share_of_its_oxygens_on_Hf": 0.14}, "W": {"effective_coordination_number": 4.57, "oxygen_bond_angstrom": 1.843, "share_of_its_oxygens_on_Si": 0.12, "share_of_its_oxygens_on_Hf": 0.5}}, "strongest_Bragg_peak_of_the_outermost": {"Hf": 1.0, "Si": 0.61}, "fewest_bonds_to_cut_to_part_the_films": 5, "Si_O_Si_bridges": 44, "oxygens_on_one_Si": 8, "O_O_bonds": 0}, "structure_from_the_learned_potentials": {"cell_angstrom": [10.5, 10.5, 30.0], "elements": "O O O O O O O O O Si O O Si Si O Si Si Si O O O O O O O Si O O O O O Si O O O O O O O O O O Si Si Si O Si O O O Si O O O Si Si O O Si Si Si O Si O Si Si O O Si O Si Si O Hf O O Hf Hf Hf O O Hf Hf O O O O Hf O O O O Hf Hf Hf Hf Hf O O O O Hf Hf O O O Hf O Hf O O O Hf Hf O O Hf O O Hf O Hf O O O Hf Hf O O O O O O Hf O O O O O O O O O O O V O O O O W W O O W O O V O O O V O V W O O O O O O O O O", "tags": "011011101101010001010010001001110010000111001101111111010001000001001111211122121221111211221111112221122222122211212222221212211111221222121111111111111111111111111111111111", "positions_angstrom": [[2.528, 2.356, 7.599], [2.819, 8.131, 10.82], [9.328, 0.794, 10.094], [9.384, 2.866, 5.326], [2.498, 2.651, 12.112], [0.928, 4.663, 11.701], [8.587, 4.557, 13.675], [5.701, 1.542, 7.984], [2.811, 0.244, 11.086], [1.648, 7.981, 9.714], [9.777, 0.232, 5.596], [0.735, 6.799, 10.24], [1.121, 2.605, 8.373], [9.053, 3.017, 13.412], [4.651, 5.591, 5.056], [5.046, 5.304, 8.211], [5.757, 1.38, 6.371], [9.835, 9.827, 9.6], [10.267, 6.33, 7.412], [8.563, 2.458, 11.964], [6.161, 8.542, 7.714], [0.676, 4.146, 8.216], [7.467, 10.391, 11.662], [8.3, 8.687, 6.044], [2.06, 7.514, 8.197], [2.782, 2.344, 5.98], [5.432, 9.97, 16.83], [6.246, 7.569, 5.271], [6.214, 5.723, 7.179], [9.118, 8.739, 10.569], [0.901, 9.426, 9.662], [10.399, 5.655, 10.942], [2.756, 3.814, 5.292], [6.211, 10.37, 5.897], [6.833, 1.975, 10.193], [10.495, 1.789, 7.532], [9.468, 9.701, 8.05], [2.093, 6.323, 5.887], [4.251, 1.66, 5.758], [4.587, 9.381, 9.554], [1.432, 2.126, 9.865], [6.663, 8.11, 10.319], [6.706, 8.83, 6.217], [8.045, 3.649, 5.913], [3.745, 9.45, 10.939], [4.167, 2.182, 10.1], [3.29, 5.213, 5.875], [7.651, 7.889, 12.709], [0.178, 2.914, 13.479], [4.856, 6.667, 9.097], [2.753, 1.815, 10.767], [5.581, 4.037, 9.054], [4.738, 9.429, 12.234], [9.503, 6.319, 12.103], [1.117, 7.121, 6.926], [8.048, 1.282, 10.992], [1.428, 1.684, 5.332], [7.371, 4.934, 5.084], [9.78, 4.975, 8.178], [1.466, 3.639, 12.845], [6.162, 5.963, 5.573], [6.855, 2.518, 5.936], [9.676, 9.382, 6.48], [8.59, 4.231, 7.352], [10.389, 1.69, 5.9], [5.566, 8.14, 9.144], [3.717, 4.89, 7.405], [0.492, 8.458, 6.234], [7.696, 8.789, 11.35], [9.406, 5.099, 9.763], [5.56, 2.435, 9.324], [7.779, 0.653, 15.171], [3.534, 9.058, 24.944], [0.042, 9.864, 19.321], [0.096, 4.336, 18.412], [8.374, 5.67, 19.15], [1.786, 2.657, 24.513], [1.786, 7.906, 24.511], [6.862, 4.221, 19.576], [7.037, 6.617, 24.88], [7.137, 4.354, 17.304], [3.535, 5.242, 23.413], [5.286, 7.906, 24.512], [0.06, 1.21, 17.918], [7.002, 5.43, 21.277], [5.237, 5.507, 19.297], [3.537, 2.791, 20.871], [0.039, 10.493, 23.413], [6.956, 2.752, 21.013], [3.558, 5.405, 21.277], [0.033, 3.808, 24.937], [5.284, 9.373, 23.124], [1.766, 1.712, 20.811], [5.257, 6.887, 20.814], [7.135, 9.377, 19.733], [3.376, 9.344, 19.724], [3.546, 4.34, 19.427], [3.511, 7.924, 21.13], [0.036, 6.618, 24.88], [3.537, 1.368, 24.886], [1.786, 4.122, 23.122], [5.666, 1.453, 17.497], [5.258, 1.603, 20.839], [8.788, 9.377, 23.12], [1.788, 1.395, 22.932], [8.789, 6.648, 22.926], [8.786, 2.655, 24.506], [0.036, 9.06, 24.938], [8.824, 1.8, 20.696], [7.033, 3.806, 24.933], [5.282, 1.394, 22.926], [7.037, 1.367, 24.877], [8.72, 6.712, 20.828], [1.84, 6.676, 20.775], [5.286, 6.645, 22.928], [9.147, 8.408, 19.873], [5.284, 2.656, 24.507], [8.785, 4.125, 23.118], [8.791, 1.397, 22.924], [0.035, 5.242, 23.411], [1.788, 6.644, 22.928], [7.036, 10.49, 23.411], [0.033, 0.212, 21.198], [3.536, 3.809, 24.939], [2.214, 5.71, 19.139], [7.035, 5.242, 23.411], [3.536, 10.491, 23.417], [0.022, 5.878, 21.259], [7.364, 1.279, 16.6], [5.269, 8.406, 19.4], [3.648, 0.206, 21.27], [5.294, 2.912, 18.932], [1.788, 9.37, 23.12], [8.787, 7.908, 24.508], [8.617, 0.319, 19.322], [3.535, 6.617, 24.883], [0.036, 1.367, 24.883], [5.283, 4.123, 23.117], [2.112, 2.863, 18.749], [7.036, 9.058, 24.937], [6.925, 0.174, 21.289], [9.187, 6.327, 16.78], [1.933, 0.316, 19.363], [8.666, 9.774, 15.376], [7.078, 6.346, 14.693], [4.279, 8.832, 16.449], [10.38, 8.846, 17.316], [8.519, 1.833, 14.395], [4.924, 4.432, 14.845], [7.024, 7.927, 21.113], [0.711, 2.786, 17.538], [8.889, 4.652, 17.521], [4.319, 2.122, 16.172], [1.758, 2.638, 16.056], [9.014, 8.236, 16.431], [9.692, 3.453, 16.37], [2.359, 4.226, 14.106], [8.507, 6.496, 13.509], [9.465, 7.353, 14.59], [8.455, 3.095, 18.996], [4.874, 7.178, 16.23], [4.835, 10.33, 13.747], [1.432, 8.409, 19.821], [5.38, 6.189, 14.83], [3.429, 3.606, 15.567], [6.461, 0.105, 14.348], [3.112, 8.937, 17.618], [3.763, 9.418, 14.883], [4.715, 6.795, 13.538], [7.702, 8.478, 17.554], [5.431, 0.38, 19.196], [4.166, 1.244, 13.562], [3.354, 4.577, 16.991], [0.085, 2.722, 20.8]]}, "structure_after_r2SCAN": {"cell_angstrom": [10.5, 10.5, 30.0], "elements": "O O O O O O O O O Si O O Si Si O Si Si Si O O O O O O O Si O O O O O Si O O O O O O O O O O Si Si Si O Si O O O Si O O O Si Si O O Si Si Si O Si O Si Si O O Si O Si Si O Hf O O Hf Hf Hf O O Hf Hf O O O O Hf O O O O Hf Hf Hf Hf Hf O O O O Hf Hf O O O Hf O Hf O O O Hf Hf O O Hf O O Hf O Hf O O O Hf Hf O O O O O O Hf O O O O O O O O O O O V O O O O W W O O W O O V O O O V O V W O O O O O O O O O", "tags": "011011101101010001010010001001110010000111001101111111010001000001001111211122121221111211221111112221122222122211212222221212211111221222121111111111111111111111111111111111", "positions_angstrom": [[2.528, 2.356, 7.599], [2.802, 8.114, 10.806], [9.251, 0.736, 10.109], [9.384, 2.866, 5.326], [2.385, 2.587, 12.154], [0.84, 4.602, 11.762], [8.393, 4.413, 13.743], [5.701, 1.542, 7.984], [2.783, 0.234, 11.067], [1.614, 7.935, 9.728], [9.777, 0.232, 5.596], [0.722, 6.755, 10.311], [1.121, 2.605, 8.373], [8.903, 2.882, 13.437], [4.651, 5.591, 5.056], [5.046, 5.304, 8.211], [5.757, 1.38, 6.371], [9.791, 9.78, 9.613], [10.267, 6.33, 7.412], [8.446, 2.402, 11.96], [6.161, 8.542, 7.714], [0.676, 4.146, 8.216], [7.41, 10.317, 11.682], [8.3, 8.687, 6.044], [2.06, 7.514, 8.197], [2.782, 2.344, 5.98], [5.038, 10.239, 16.912], [6.246, 7.569, 5.271], [6.214, 5.723, 7.179], [9.067, 8.677, 10.556], [0.854, 9.374, 9.696], [10.342, 5.615, 10.984], [2.756, 3.814, 5.292], [6.211, 10.37, 5.897], [6.732, 1.9, 10.223], [10.495, 1.789, 7.532], [9.468, 9.701, 8.05], [2.093, 6.323, 5.887], [4.251, 1.66, 5.758], [4.586, 9.379, 9.567], [1.39, 2.114, 9.866], [6.625, 8.049, 10.33], [6.706, 8.83, 6.217], [8.045, 3.649, 5.913], [3.714, 9.438, 10.932], [4.097, 2.218, 10.099], [3.29, 5.213, 5.875], [7.625, 7.825, 12.714], [0.024, 2.811, 13.49], [4.829, 6.667, 9.082], [2.698, 1.81, 10.786], [5.569, 4.029, 9.054], [4.648, 9.415, 12.267], [9.388, 6.179, 12.158], [1.117, 7.121, 6.926], [7.959, 1.209, 10.997], [1.428, 1.684, 5.332], [7.371, 4.934, 5.084], [9.78, 4.975, 8.178], [1.332, 3.547, 12.903], [6.162, 5.963, 5.573], [6.855, 2.518, 5.936], [9.676, 9.382, 6.48], [8.59, 4.231, 7.352], [10.389, 1.69, 5.9], [5.551, 8.132, 9.139], [3.717, 4.89, 7.405], [0.492, 8.458, 6.234], [7.659, 8.721, 11.364], [9.386, 5.092, 9.758], [5.505, 2.425, 9.327], [7.638, 0.467, 15.162], [2.998, 8.9, 25.053], [-0.48, 9.67, 19.404], [-0.625, 4.007, 18.549], [7.86, 5.346, 19.257], [1.249, 2.499, 24.622], [1.25, 7.748, 24.62], [6.272, 4.1, 19.787], [6.501, 6.459, 24.989], [6.525, 4.018, 17.272], [2.998, 5.084, 23.522], [4.75, 7.747, 24.621], [-0.369, 0.985, 17.835], [6.476, 5.319, 21.413], [4.701, 5.423, 19.461], [2.96, 2.62, 21.005], [-0.497, 10.334, 23.522], [6.412, 2.646, 21.229], [3.005, 5.263, 21.396], [-0.503, 3.65, 25.046], [4.748, 9.214, 23.233], [1.166, 1.576, 20.919], [4.722, 6.816, 20.938], [6.649, 9.261, 19.809], [2.787, 9.181, 19.777], [2.992, 4.191, 19.573], [2.954, 7.772, 21.204], [-0.5, 6.46, 24.989], [3.001, 1.21, 24.995], [1.25, 3.963, 23.231], [5.751, 1.684, 17.668], [4.729, 1.465, 20.919], [8.252, 9.218, 23.229], [1.252, 1.237, 23.041], [8.253, 6.489, 23.034], [8.249, 2.497, 24.615], [-0.5, 8.902, 25.046], [8.204, 1.556, 20.836], [6.497, 3.648, 25.042], [4.746, 1.235, 23.035], [6.501, 1.208, 24.986], [8.187, 6.529, 20.921], [1.29, 6.507, 20.889], [4.749, 6.486, 23.037], [8.634, 8.194, 19.936], [4.748, 2.498, 24.616], [8.249, 3.967, 23.227], [8.255, 1.238, 23.033], [-0.501, 5.083, 23.52], [1.252, 6.485, 23.037], [6.5, 10.332, 23.52], [-0.498, 0.01, 21.313], [3.0, 3.651, 25.048], [1.573, 5.489, 19.282], [6.499, 5.084, 23.52], [3.0, 10.333, 23.526], [-0.53, 5.713, 21.373], [7.253, 1.104, 16.572], [4.742, 8.413, 19.541], [3.199, 0.03, 21.292], [4.72, 2.854, 19.148], [1.252, 9.212, 23.229], [8.251, 7.75, 24.617], [8.182, 0.125, 19.388], [2.999, 6.458, 24.992], [-0.5, 1.209, 24.992], [4.747, 3.965, 23.226], [1.493, 2.71, 18.928], [6.5, 8.9, 25.046], [6.502, 0.031, 21.413], [8.528, 6.055, 16.854], [1.359, 0.162, 19.494], [8.496, 9.565, 15.406], [6.731, 6.27, 14.472], [3.959, 9.088, 16.463], [9.953, 8.519, 17.451], [8.39, 1.617, 14.341], [4.495, 4.711, 15.181], [6.515, 7.786, 21.188], [0.225, 2.602, 17.59], [8.278, 4.382, 17.557], [4.237, 2.267, 16.289], [1.451, 2.601, 16.237], [8.608, 8.021, 16.467], [9.222, 3.283, 16.408], [2.148, 4.094, 14.218], [8.305, 6.32, 13.527], [9.215, 7.079, 14.728], [7.583, 2.682, 18.964], [4.768, 7.514, 16.162], [4.692, 10.366, 13.754], [0.906, 8.215, 19.875], [5.046, 6.367, 14.822], [3.134, 3.613, 15.804], [6.325, -0.138, 14.383], [2.771, 9.006, 17.643], [3.456, 9.668, 14.878], [4.241, 6.864, 13.562], [7.267, 8.362, 17.527], [5.406, 0.47, 19.248], [4.328, 1.384, 13.462], [2.936, 4.49, 17.288], [-0.563, 2.52, 20.887]]}, "notes_on_the_results": {"note": "This is one small cell. Its step scatters from cell to cell by 0.6 to 1.2 V, depending on the layer, so only the mean of many is a prediction. A state's shares are as the DFT code divides it among the atoms, and another division would give other shares. In 26 of the 107 cells in the mean, cutting 3 bonds or fewer would part the two films. The other 81 have a mean shift of −0.27 ± 0.08 V."}, "run_times": ["melt and quench of 2 cells with the learned potential PET-MAD, 64 runs (174 atoms): 2,150 to 5,982 s each on 4 vCPUs (AMD EPYC, Intel Xeon).", "r²SCAN relaxation, 128 runs (174 atoms): 134 to 1,128 s each on 16 vCPUs (AMD EPYC, Intel Xeon).", "HSE06 single point (174 atoms): 727 s on 16 vCPUs (AMD EPYC)."]}